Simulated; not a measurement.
{"formula": "RbGeI2Br", "space_group": "Cm", "property": "spin–orbit splittings at the band edges", "method": {"name": "r²SCAN with spin–orbit coupling", "program": "dft", "known_error": "In our tests on 11 semiconductors with no atom heavier than tellurium, r²SCAN's split-off energies were typically 5% under the measured ones (in Carrier and Wei, arXiv:cond-mat/0403409), while its gaps are usually too narrow, and its spin splittings have had only one test against measurement (Sakano et al., arXiv:1205.3005)."}, "notes": ["The bands, and so the gap, were made self-consistent with spin–orbit coupling, with no atom moved.", "Coordinates of k are in the reciprocal axes of the conventional cell."], "caution": "The crystal's structure or ground state is in some doubt; see the notes after the results.", "structure": {"cell": {"a": 8.396, "b": 8.285, "c": 5.557, "beta": 91.72}, "sites": [["Rb", "2a", 0, 0, 0], ["Ge", "2a", 0.514, 0, 0.4628], ["I", "4b", 0.2396, 0.2512, 0.5065], ["Br", "2a", 0.4918, 0, 0.0143]], "relaxed_in": "r²SCAN+rVV10", "starting_structure": "a calculated one, made by putting other elements into a structure from the Materials Project or the Crystallography Open Database and relaxing it with the learned potential PET-OMat"}, "values": {"r²SCAN_gap_without_the_coupling_eV": 0.7, "r²SCAN_gap_with_the_coupling_eV": 0.61, "valence_top_at": "zone-boundary point k = (1, 0, −0.5)", "conduction_bottom_at": "near k = (1, 0.02, −0.5)", "valence_spin_splitting_meV": 0, "valence_spin_splitting_coefficient_α_eV_Å": 0.27, "conduction_spin_splitting_meV": 27, "conduction_spin_splitting_coefficient_α_eV_Å": 0.93}, "ground_state": {"method": "r²SCAN+rVV10", "program": "dft", "energy_above_hull_meV_per_atom": 31, "magnetic_order": "none"}, "notes_on_the_results": {"notes": ["Without the coupling, neither edge is a threefold level that lies clear of the other bands, so no split-off energy is given.", "Spins at the valence edge: the band's two branches lie within 1 meV of each other. Near the zone-boundary point k = (1, 0, −0.5) they part by 2αk, with a linear coefficient α of 0.27 eV Å along [0 1 0], 0.19 roughly along [1 0 1], and next to nothing at right angles to both. The spins circle round the point at right angles to k, in Rashba's pattern. Their component along any one axis makes up at most 68% of their squared length, with each direction of k weighted by its splitting squared. Rashba's pattern makes up 94% of the spins' squared length, with the same weights.", "Spins at the conduction edge: the band's two branches lie 27 meV apart. The edge lies 0.016 Å⁻¹ from the zone-boundary point k = (1, 0, −0.5), where time reversal makes them meet, and 6.3 meV lower than the band there. Near that point they part by 2αk, with a linear coefficient α of 0.93 eV Å along [0 1 0], 0.24 roughly along [1 0 2], and next to nothing at right angles to both. The spins keep mostly to one axis, roughly along [0 0 1]. Their component along it makes up 96% of their squared length, with each direction of k weighted by its splitting squared. Rashba's pattern makes up 68% of the spins' squared length, with the same weights.", "The remaining notes are on the crystal's structure and ground state.", "The crystal's relaxation moved far from the starting structure.", "At its size, the gap in r²SCAN+rVV10 is typically 20 to 40% too narrow, by our tests, and can be under half the real one."]}, "run_times": {"this_property": ["r²SCAN single point, 2 runs (5 atoms): 6 s (48 k-points) and 15 s (200 k-points) on 4 vCPUs (Intel Xeon).", "r²SCAN single point with band energies, 2 runs (5 atoms, 48 k-points): 9 s (bands at 5 k-points) and 17 s (bands at 107 k-points) on 4 vCPUs (Intel Xeon).", "r²SCAN+SOC single point with band energies (5 atoms, 48 k-points, with a search for the band edges over many further k-points): 37 s on 16 vCPUs (Intel Xeon).", "Together these used 13 vCPU-minutes."]}}